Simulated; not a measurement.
{"formula": "Zr2Zn2InAl", "space_group": "P-6m2", "property": "optical response and colour of a metal", "method": {"name": "r²SCAN", "program": "dft", "known_error": "In our tests on 21 metals, its reflectance near 633 nm missed the measured one by 4 percentage points in the median, but by 19 to 28 in copper, TiN and AuAl₂, and in an earlier test by 38 in VN."}, "notes": ["The spectrum is that of independent particles, without local fields or spin–orbit coupling. The free electrons' damping isn't calculated, but taken as 0.1 eV. The transitions between bands are smeared by 0.1 eV, and their lifetimes, which would smooth peaks and dips, are left out.", "A reflectance is a flat surface's at normal incidence, and the colour is that of its mirror reflection in daylight. They and ε are means over polarisations. The film is free-standing and has that mean ε, and the sunlight is AM1.5G. The sphere is far smaller than the wavelength, and a value for a range is a mean over photon energy. The dip is the lowest clear local minimum from 390 to 750 nm, and its place is only rough.", "The lowest plasmon is taken as the first energy at which ε₁ rises through zero with an ε₂ under 2, or under 5 if that zero is sharp. The strongest peak of energy loss can lie far higher. Over 8 eV ε₁ often grazes zero, so the plasmon can be many eV wide, and another zero could have counted. Its energy hasn't been tested against measurement."], "values": {"unscreened_plasma_energy_of_free_electrons_eV": 2.97, "least_unscreened_plasma_energy_over_polarisations_eV": 2.39, "polarisation_of_plasmon_and_onset": "along c", "lowest_plasmon_eV": 14.93, "interband_onset_eV": null, "reflectance_percent": {"450 nm": 42, "550 nm": 46, "633 nm": 50, "650 nm": 50}, "permittivity_at_633_nm": {"ε1": 4.1, "ε2": 19}, "dip_in_reflectance": {"wavelength_nm": 440, "reflectance_percent": 41}, "interband_ε2": {"0.5 eV": 56, "0.75 eV": 32, "1 eV": 27, "1.25 eV": 24, "1.5 eV": 21, "2 eV": 18, "3 eV": 15, "5 eV": 9.8}, "colour_CIELAB": {"L*": 74, "a*": 2, "b*": 5, "C*": 5}, "sunlight_absorbed_by_an_opaque_piece_percent": 49, "daylight_through_a_10_nm_film_percent": 28, "width_of_hyperbolic_range_eV": 0.0, "absorption_of_a_small_sphere_in_water_um2_per_um3": {"400 to 700 nm": 13, "700 to 1350 nm": 5.1}, "mean_interband_ε2_from_800_to_2500_nm": 29}, "structure": {"cell": {"a": 4.441, "c": 6.487}, "sites": [["Zr", "2g", 0, 0, 0.2407], ["Zn", "1c", "1/3", "2/3", 0], ["Zn", "1f", "2/3", "1/3", 0.5], ["In", "1d", "1/3", "2/3", 0.5], ["Al", "1e", "2/3", "1/3", 0]], "relaxed_in": "r²SCAN", "starting_structure": "a calculated one from the Open Quantum Materials Database"}, "ground_state": {"method": "r²SCAN", "program": "dft", "energy_above_hull_meV_per_atom": 34, "magnetic_order": "none"}, "notes_on_the_results": {"notes": ["The free electrons' plasma energy is 2.97 eV (2.4 across c and 3.9 along c). The plasmon is given for light polarised along c, where the crystal conducts best. That polarisation's ε₁ first rises through zero at 0.35 eV, but with an ε₂ of 98 that is too damped to count as a plasmon. The lowest zero that is sharp, or has little loss, is the plasmon at 14.93 eV.", "Up to 8 eV, the mean ε₂ of the transitions between bands has local peaks of 59 at 0.4 eV and 19 at 4.0 eV. For light polarised along c, the ε₂ of the transitions between bands is already over 1 at 0.3 eV, the lowest energy that is looked at, so no onset is given. A clear window, in which it stays under 1 just above the plasmon, is looked for only where the plasmon lies under 5 eV.", "At 633 nm, by axis, ε is 6.8 + 19i across c and −1.5 + 19i along c. Depending on the polarisation, it reflects 48% across c and 54% along c, a contrast of 6 points.", "The absorption of a small sphere of it in water has no strong, clear peak between 0.5 and 5 eV, but rises to 51 μm² per μm³ by 5 eV. The sphere's plasmon needs ε₁ near −3.5 and a small ε₂.", "From 0.43 eV to 2.33 eV, ε₁ is negative for one polarisation and positive for another, and that is the widest of several such stretches. But to count as hyperbolic it has to be larger in size than ε₂ in both, and no such range is 0.05 eV wide. Within that stretch it comes nearest at 0.77 eV, where ε is 13 + 27i across c and −22 + 45i along c."]}, "run_times": {"this_property": ["r²SCAN single point with independent-particle optics (6 atoms, 700 k-points, 76 bands, k·p interpolation between the k-points): 49 s on 4 vCPUs (AMD EPYC)."]}}